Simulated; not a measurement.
{"formula": "Hf2ON2", "space_group": "P1", "property": "band gap under pressure", "method": {"name": "r²SCAN, from cells of slightly less and more volume with the shape and atoms relaxed, at 0 K", "program": "dft", "known_error": "In our tests of r²SCAN on nine mostly stiff crystals without moments, the gap's dE/d ln V was on average 1.0 eV from the measured one and its dE/dP 7 meV per GPa, though a soft crystal's error per GPa can be many times that."}, "notes": ["The slopes leave out spin–orbit coupling, which can change them.", "The remaining notes are on the crystal's structure and ground state.", "The gap in r²SCAN is typically 20 to 30% too narrow, by our tests."], "caution": "Some of these results are doubtful; see the notes after them.", "values": {"gap_slope_with_pressure_meV_per_GPa": -5.5, "gap_slope_with_log_volume_eV": 1.24, "least_direct_gap_slope_with_log_volume_eV": 0.88, "hydrostatic_bulk_modulus_GPa": 225}, "structure": {"cell": {"a": 8.689, "b": 8.705, "c": 8.704, "alpha": 109.6, "beta": 109.45, "gamma": 109.24}, "sites": [["Hf", "1a", 0, 0, 0], ["Hf", "1a", 0.0036, 0.509, 0.5024], ["Hf", "1a", 0.0485, 0.2622, 0.7332], ["Hf", "1a", 0.2193, 0.4714, 0.1884], ["Hf", "1a", 0.2426, 0.21, 0.4716], ["Hf", "1a", 0.2614, 0.7278, 0.9696], ["Hf", "1a", 0.2842, 0.9717, 0.7633], ["Hf", "1a", 0.4716, 0.1842, 0.2251], ["Hf", "1a", 0.4976, 0.427, 0.9391], ["Hf", "1a", 0.5028, 0.9376, 0.4332], ["Hf", "1a", 0.5329, 0.755, 0.7152], ["Hf", "1a", 0.7135, 0.4679, 0.6879], ["Hf", "1a", 0.7543, 0.712, 0.4826], ["Hf", "1a", 0.7638, 0.2411, 0.983], ["Hf", "1a", 0.7929, 0.9817, 0.2628], ["Hf", "1a", 0.966, 0.6921, 0.2267], ["O", "1a", 0.2181, 0.737, 0.2147], ["O", "1a", 0.2675, 0.2728, 0.2509], ["O", "1a", 0.4764, 0.4942, 0.7071], ["O", "1a", 0.5198, 0.995, 0.7045], ["O", "1a", 0.7063, 0.6915, 0.2039], ["O", "1a", 0.7351, 0.9845, 0.0087], ["O", "1a", 0.7841, 0.9939, 0.5165], ["O", "1a", 0.9798, 0.4867, 0.7519], ["N", "1a", 0.0088, 0.2545, 0.4631], ["N", "1a", 0.023, 0.7732, 0.5079], ["N", "1a", 0.0232, 0.9498, 0.2317], ["N", "1a", 0.2067, 0.9504, 0.9643], ["N", "1a", 0.2442, 0.1803, 0.7019], ["N", "1a", 0.2885, 0.71, 0.7361], ["N", "1a", 0.2988, 0.4987, 0.9874], ["N", "1a", 0.4777, 0.6789, 0.4401], ["N", "1a", 0.4879, 0.1847, 0.4888], ["N", "1a", 0.5248, 0.9567, 0.2013], ["N", "1a", 0.5279, 0.2348, 0.0209], ["N", "1a", 0.7202, 0.4496, 0.4306], ["N", "1a", 0.7634, 0.4649, 0.9413], ["N", "1a", 0.7921, 0.7531, 0.7483], ["N", "1a", 0.9758, 0.2032, 0.9232], ["N", "1a", 0.9959, 0.4529, 0.2464]], "relaxed_in": "r²SCAN", "starting_structure": "a calculated one from the Materials Project"}, "ground_state": {"method": "r²SCAN", "program": "dft", "energy_above_hull_meV_per_atom": 0, "band_gap_eV": 2.43, "band_gap_with_spin_orbit_eV": 2.42, "magnetic_order": "none"}, "notes_on_the_results": {"notes": ["With 2% less and more volume (steps of 0.02 in ln V), and the shape and atoms relaxed, the pressure changes by +4.70 and −4.31 GPa, which is a bulk modulus of 225 GPa. Each 1% of volume changes a by 0.32%, b by 0.33% and c by 0.33%, and the angles too.", "The r²SCAN gap changes by −25 meV when squeezed and by +24 meV when stretched, so dE/d ln V is 1.24 eV and dE/dP is −5.5 meV per GPa.", "The least direct gap changes by −18 meV when squeezed and by +17 meV when stretched, so its dE/d ln V is 0.88 eV and its dE/dP is −3.9 meV per GPa.", "A slope of under 1 eV in the volume is within the method's error, so even its sign is unsure."]}, "run_times": {"this_property": ["r²SCAN relaxation in a fixed cell, 9 runs (40 atoms, 96 k-points): from 3.1 min to 7.4 min (both of those: 5 steps) on 16 vCPUs, summing to 48 min.", "r²SCAN single point with band energies, 3 runs (40 atoms, 3×3×3 k-mesh, bands at 54 k-points): 81 s to 3.5 min each on 16 vCPUs (Intel Xeon), summing to 6.2 min.", "Together these used 14 vCPU-hours."]}}